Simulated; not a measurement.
{"fragment": "Al(CH3)2", "formula": "AlC2H6", "covered_by": "acac*, 4 in the cell, or 2.2 a nm²", "abbreviations": {"acac": "acetylacetonate, C5H7O2"}, "face": "θ-CuAl₂(001)", "about": "Part of a network of reactions for the thermal atomic layer deposition of CuAl2 on itself. The slab was cut from the crystal at rev-vdW-DF2's lattice (a = 6.044, c = 4.870 Å), and is 7.1 Å thick, with its lowest 55% of atoms held and Al outermost. In rev-vdW-DF2 it had the lowest surface energy of 29 endings of 9 low-index faces that aren't polar, each in its smallest cell, at chemical potentials midway between those of the film's equilibria with its two neighbouring solids. In rev-vdW-DF2's tests of this slab with Cl, CO and an adatom, a finer k-mesh than the energies' moved an energy of adsorption by up to 0.07 eV (5.8%), a wider cell (where the site was the same) by 0.02 eV (1.8%), and more held layers by 0.10 eV (8.0%), where the percentages are of those energies' mean size. The film is taken to be this form of the crystal, though it may grow in another, or be amorphous.", "method": "Plane-wave PAW DFT in our DFT code. rev-vdW-DF2 made the structures and vibrations, from starts that learned potentials proposed, and r²SCAN+rVV10, optB88-vdW and RPBE are single points on those structures. optB88-vdW is close kin to rev-vdW-DF2, so their agreement shows little. RPBE has no dispersion, so it binds large fragments too weakly, to the slab and to each other. A star marks what is adsorbed. Energies are electronic, with no zero-point energy unless they say so. PET-MAD ran with D3 dispersion. The slab is Al80Cu30, with its lowest 60 atoms held, in a cell of 1.83 nm² by 25 Å, with a dipole correction. Its k-mesh is 2×2 shifted for structures and 3×3 for energies, which are extrapolated from a Gaussian smearing of 0.2 eV. Each energy had a search for lower electronic states. rev-vdW-DF2's also tested for a magnet, and the other methods have spin only where it found one. In a bond or a structure the slab's atoms are marked (s) and the layer's (l), and z is from the slab's highest atom under the layer alone. Atoms count as bonded within 1.22 times the sum of their covalent radii plus 0.1 Å, and hollows of different stacking aren't told apart. Wavenumbers are with the slab held still, so by the reduced mass the stretch of a bond to one of its atoms is too low, by up to about half where that atom is much the lighter. The layer is held still too, so the stretch of a heavy atom's bond to one of its light atoms can be several times too low. The layer's copies are spectators, and whatever the equation names is added to them. Every structure has that same count, which stay whole on the slab but are arranged anew, and its energy is taken against the layer alone, as its own search arranged it, which needn't be the lowest way. What is added can squeeze the spectators into the rest of a small cell, which can cost more than on a wide face at this coverage. Only a metal atom that is added, bare or in a complex, may bond to spectators, and not if one of its ligands is their like. Any other bond to one counts as another species, and so as another step. Whether such a layer would form, or last at a process's temperature, isn't tested here.", "the_layer_alone_in_rev-vdW-DF2": {"copies_by_their_bonds": {"C to 1 Al; O to 1 Al; O to 2 Al": 4}}, "known_errors": ["Against 9 binding energies of H, O and small molecules on Ru, Rh and Ir, derived from measurements, the mean absolute error was 0.33 eV (29% of the mean size) in rev-vdW-DF2, 0.49 (43%) in r²SCAN+rVV10, 0.33 (29%) in optB88-vdW and 0.29 (25%) in RPBE. In rev-vdW-DF2, all of them were too strong. RPBE's error is mostly that of NH₃ and two alkanes, which it binds too weakly or not at all. In rev-vdW-DF2, 7 differences between them of over 0.2 eV (0.61 on average) were 25% off, and 100% had the right sign. So rev-vdW-DF2 missed our pass mark (0.2 eV and 25%, with differences under 50% off and 85% right in sign). Trends between faces are barely tested. No measured case had a halogen, a precursor or a large ligand, or was on Mo or a compound.", "In all 26 whole reactions that were checked against tabulated enthalpies (of metal halides, carbonyls and RuO₄), all four methods put the way from the gaseous precursor to the film too far uphill, by a mean 1.6 to 1.9 eV a molecule (47% to 57% of the mean size). Their spread doesn't show this error, and how it's shared among the steps is unknown.", "That check is of clean faces. Among spectators only two values were checked, water's binding among O on Ru and CO's barrier to burning among O on Rh (with 0.44 of a layer, against the measured 0.5), and the mean absolute error was 0.18 eV (20% of the mean size) in rev-vdW-DF2, 0.33 (37%) in r²SCAN+rVV10, 0.18 (21%) in optB88-vdW and 0.27 (30%) in RPBE. These are too few for a pass.", "A lower arrangement may exist. A fragment that is no step's reactant has seldom had such a start.", "Of 161 random states and tops on covered faces, a search twice as long from another seed found one lower by over 0.1 eV for 29 (18%), by 1.12 eV at most, and only a higher one for 25. It found one for 1 of the 2 that had none.", "In 14 random cases with no spin in the narrower cells, VASP's r²SCAN+rVV10 gave the saddles' heights over their two ends within 0.008 eV of this program's on average (1.0% of their mean size), and 0.04 eV at worst."], "search": "The learned potential PET-MAD relaxed 66 starts, and then 48 changes to the lowest. Some were set aside, as a spectator broke up (5 starts); it broke up (3 starts). Another learned potential relaxed the lowest again. DFT relaxed 4 of the proposed structures.", "reaction": "Al(solid) + 2 CH4(g) → Al(CH3)2* + H2(g)", "its_energy_eV": {"covered": {"rev-vdW-DF2": 0.71, "r²SCAN+rVV10": 0.73, "optB88-vdW": 0.39, "RPBE": 1.99, "range": "1.60 eV, 168% of their mean size (0.34 eV without RPBE)", "signs": "agree"}, "clean": {"rev-vdW-DF2": 0.77, "r²SCAN+rVV10": 0.75, "optB88-vdW": 0.66, "RPBE": 1.39}}, "rise_from_the_clean_face_eV": {"rev-vdW-DF2": -0.07, "r²SCAN+rVV10": -0.02, "optB88-vdW": -0.27, "RPBE": 0.61, "range": "0.88 eV, 363% of their mean size (0.25 eV without RPBE)", "signs": "differ, but only by RPBE's"}, "in_rev-vdW-DF2": {"bonded": "Al to 2 Al; Al to a spectator's O", "bonded_on_the_clean_face": "Al to 4 Al and 1 Cu; C to 1 Al", "bonds_to_the_slab_Å": {"Al1–Al(s)": [2.68, 2.91]}, "own_bonds_Å": {"Al1–C2": 1.99, "C2–H3": 1.1, "C2–H4": 1.1, "C2–H5": 1.1, "Al1–C6": 1.98, "C6–H7": 1.1, "C6–H8": 1.1, "C6–H9": 1.1}, "bader_charge_e": 0.6, "bader_charges_e": {"Al1": 2.12, "C2": -0.68, "H3": -0.02, "H4": -0.03, "H5": -0.03, "C6": -0.7, "H7": -0.02, "H8": -0.02, "H9": -0.02}, "work_function_eV": {"the_layer_alone": 3.61, "with_it": 3.3}, "wavenumbers_cm-1": "79 88 119 138 171 189 232 250 262 554 576 596 644 666 702 1158 1171 1386 1391 1398 1402 2901 2913 2971 2978 2995 2998", "to_the_nearest_spectators_Å": ["Al1–O(l) 1.93", "H7–H(l) 2.16", "H5–H(l) 2.18"], "structure_Å": "Al1 0.00 0.00 2.14; C2 0.53 -1.83 2.72; H3 1.45 -2.22 2.25; H4 0.64 -1.89 3.82; H5 -0.29 -2.51 2.44; C6 -1.49 0.71 3.23; H7 -2.24 1.31 2.70; H8 -1.13 1.31 4.08; H9 -2.03 -0.17 3.65; Al(s) -0.29 -0.72 -0.43; Al(s) 0.81 1.87 0.07; O(l) 1.38 1.34 1.92; H(l) -2.11 3.35 1.98; H(l) -1.99 -3.80 2.86"}, "notes": ["Some of the clean face's values are from a cell of another width."], "notes_on_the_results": {"doubts": ["Al(CH3)2*, with the layer, moves an atom of the slab by about 1.0 Å, so it doesn't simply lie on the face as that was cut."]}, "run_times": ["a search for a fragment's layers with the learned potential PET-MAD (250 atoms): 6,349 s on 16 vCPUs (AMD EPYC).", "anneals by molecular dynamics, and relaxations with a learned potential, and not DFT (166 atoms): 135 s on one shared H100.", "relaxations with a learned potential, and not DFT, 2 runs (166 to 175 atoms): 3 to 4 s each on one shared H100.", "rev-vdW-DF2 relaxation of a slab in our DFT code, 9 runs (166 to 175 atoms): 133 to 448 s each on 16 vCPUs (AMD EPYC, Intel Xeon).", "rev-vdW-DF2 single point on a slab in our DFT code, with a search for lower electronic states, 5 runs (166 to 175 atoms): 58 to 528 s each on 16 vCPUs (AMD EPYC, Intel Xeon).", "a search for a fragment's poses with the learned potential PET-MAD (119 atoms): 547 s on 16 vCPUs (Intel Xeon).", "a search for a fragment's poses among spectators with the learned potential PET-MAD (175 atoms): 1,236 s on 16 vCPUs (AMD EPYC).", "r²SCAN+rVV10 single point on a slab in our DFT code, with a search for lower electronic states, 2 runs (166 to 175 atoms): 309 to 1,010 s each on 16 vCPUs (AMD EPYC, Intel Xeon).", "optB88-vdW single point on a slab in our DFT code, with a search for lower electronic states, 2 runs (166 to 175 atoms): 115 to 130 s each on 16 vCPUs (AMD EPYC).", "RPBE single point on a slab in our DFT code, with a search for lower electronic states, 2 runs (166 to 175 atoms): 72 to 102 s each on 16 vCPUs (AMD EPYC).", "rev-vdW-DF2 force constants of an adsorbate by finite differences in our DFT code, 2 runs (175 atoms): 804 to 2,356 s each on 16 vCPUs (AMD EPYC, Intel Xeon)."]}